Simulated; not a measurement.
{"formula": "Fe3Si2O8", "space_group": "P2_1/c", "property": "Bader charges", "method": {"name": "r²SCAN+U (U = 2.5 eV on Fe), with Bader's analysis of the density", "program": "our DFT code", "known_error": "In our tests on over 100 crystals, our DFT code's and VASP's mean charges of an element differed by 0.01 e in the median, and by about 0.3 e at most, in perchlorates, where our DFT code's match a calculation with all the electrons."}, "notes": ["Sites are numbered by element in the order of the structure's list, and are given only where an element's atoms differ by 0.05 e or more.", "A Bader charge is not an oxidation state: in a salt it's usually smaller, and in an alloy it also counts how the atoms share the space.", "Our own script averages the atoms' charges, and gives any maximum of the density on a bond between two like atoms of a non-metal or metalloid to those atoms.", "The remaining notes are on the crystal's structure and ground state.", "In our tests on oxides, the gap in r²SCAN with a U missed measured ones by 0.5 eV on average, and was about as often too wide as too narrow.", "r²SCAN+U can choose the wrong magnetic order, or give one to a crystal that really has none."], "structure": {"cell": {"a": 5.808, "b": 4.834, "c": 10.199, "beta": 91.19}, "sites": [["Fe", "2a", 0, 0, 0], ["Fe", "4e", 0.2599, 0.0015, 0.7267], ["Si", "4e", 0.249, 0.5561, 0.9035], ["O", "4e", 0.0296, 0.7216, 0.8296], ["O", "4e", 0.2357, 0.2241, 0.8938], ["O", "4e", 0.2408, 0.6695, 0.0531], ["O", "4e", 0.4556, 0.695, 0.8183]], "relaxed_in": "r²SCAN+U (U = 2.5 eV on Fe)", "starting_structure": "a calculated one from the Materials Project"}, "values": {"mean_charges_e": {"Fe": 1.83, "Si": 3.3, "O": -1.51}, "charges_of_unlike_sites_e": {"Fe1": 1.5, "Fe2": 1.99, "O1": -1.51, "O2": -1.54, "O3": -1.52, "O4": -1.48}, "mean_basin_volumes_Å3": {"Fe": 8.6, "Si": 2.8, "O": 13.9}}, "ground_state": {"method": "r²SCAN+U", "program": "our DFT code", "energy_above_hull_meV_per_atom": 44, "magnetic_order": "antiferromagnetic"}, "run_times": {"this_property": ["Our DFT code, r²SCAN+U single point with Bader charges (26 atoms, 128 k-points, spin-polarised): 63 s on 16 vCPUs (AMD EPYC)."]}}